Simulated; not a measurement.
{"material": "amorphous In₃₅Zn₂₇Sn₂₆Hf₁₂ oxide", "family": "amorphous oxide semiconductors", "design": {"base": "In", "second": "Zn", "second_percent": 27, "third": "Hf", "third_percent": 12, "fourth": "Sn", "fourth_percent": 26}, "nominal_atomic_percent": {"Hf": 4.7, "In": 13.7, "O": 60.86, "Sn": 10.18, "Zn": 10.57}, "method": "One cell of this glass, which learned potentials quenched from the melt and DFT then relaxed. One cell's values scatter about the glass's. Springs kept the hot anions from pairing. So fast a quench leaves more disorder than a real glass has, and the composition may really crystallise or unmix. VASP then calculated the cells in r²SCAN+rVV10 at one k-point, without spin. A cell counts as relaxed if no force is over 0.15 eV/Å. A learned potential proposes how the ions follow a strain or a field, and directions in which it slides are pinned. That can leave one cell's modulus a fifth too high. The moduli are Voigt's averages, an upper bound. Neighbours are counted within 1.32 times the cation's usual distance to its three nearest anions, and their means are over the cations. The mean bond length averages each kind of bond's median. The formation energy is from the elements' crystals and molecules, whose runs had their own cutoff and k-meshes, with no correction. The electrons' responses are plain r²SCAN's. ε∞ is from our DFT code, by perturbation theory on a 3×3×3 mesh, with the cells as VASP had relaxed them. The ions' part of κ is VASP's, with Born charges from a finite field at one k-point. The spectrum is VASP's, of independent electrons on a 3×3×3 mesh, with the empty bands raised by HSE06's shift. Tauc's line is fitted where α is 30,000 to 200,000 per cm, and no gap is given where it ends well below the cells' lowest transitions. The index is at 633 nm, from our DFT code's ε∞, with that spectrum's dispersion.", "check_against_measurements": {"summary": "Against measurements on dense films and bulk glasses of oxides and oxynitrides, this method's mean error, and its root-mean-square error in a change, were: density 1% low and 5% (45 cases); Young's modulus 18% low and 21% (29 cases); index 1% high and 3% (34 cases); dielectric constant κ 3% low and 37% (76 cases); Tauc gap 13% low and 23% (31 cases, and 1 with no value). Over amorphous materials of all sorts, they were 1% high and 2% for 50 bond lengths, and 1% high and 13% for 53 coordination numbers. No formation energy or thermal conductivity was compared. Those cases had ε∞ from VASP's finite field at one k-point, so the index and κ with our DFT code's ε∞ haven't been compared with measurements.", "properties": {"density": {"bar": "met", "least_change_taken_as_resolved": "12%"}, "Young's modulus": {"bar": "missed, with an error in a change of 21% (23% among films), against a bar of 11% and 64% for predicting no change", "least_change_taken_as_resolved": "26%"}, "refractive index": {"bar": "missed, with an error in a change of 4.1% among films, against a bar of 3.5% and 19% for predicting no change", "least_change_taken_as_resolved": "7%"}, "dielectric constant κ": {"bar": "missed, with an error in a change of 37% (45% among films), against a bar of 15% and 90% for predicting no change", "least_change_taken_as_resolved": "57%"}, "mean bond length": {"bar": "missed, with an error in a change of 2.7% among films, against a bar of 2% and 22% for predicting no change", "least_change_taken_as_resolved": "4%"}, "mean coordination number": {"bar": "missed, with an error in a change of 13% (15% among films), against a bar of 10% and 69% for predicting no change", "least_change_taken_as_resolved": "17%"}}}, "atoms_in_the_cell": {"Hf": 5, "In": 14, "O": 62, "Sn": 10, "Zn": 11}, "density_g_per_cm3": 6.821, "youngs_modulus_gpa": 119.102, "mean_coordination": 5.45, "mean_bond_length_angstrom": 2.097, "formation_energy_ev_per_atom": -2.007, "static_dielectric_constant": 13.706, "refractive_index": 2.107, "bulk_modulus_gpa": 107.498, "shear_modulus_gpa": 45.274, "electronic_dielectric_constant": 4.243, "hse06_gap_between_levels_at_gamma_ev": 2.376, "failures": [], "structure_from_the_learned_potential": {"cubic_cell_side_angstrom": 10.99, "positions_angstrom": {"Hf": [[5.096, 9.242, 0.251], [9.338, 2.496, 10.062], [4.676, 3.884, 8.21], [8.127, 9.353, 2.601], [4.962, 0.552, 2.407]], "In": [[1.973, 3.316, 6.02], [2.497, 0.469, 4.474], [5.428, 9.043, 5.244], [1.009, 4.487, 9.993], [9.408, 5.677, 8.309], [0.195, 9.614, 2.875], [7.048, 4.891, 10.937], [5.119, 1.087, 6.401], [3.007, 9.436, 8.188], [9.907, 2.764, 4.136], [5.748, 6.865, 8.486], [3.69, 5.567, 0.539], [0.405, 8.121, 5.542], [5.908, 6.407, 2.863]], "O": [[7.17, 0.279, 6.744], [2.912, 3.705, 9.453], [2.095, 4.02, 1.054], [9.018, 0.987, 0.376], [3.586, 2.084, 5.417], [0.997, 2.623, 7.715], [3.776, 7.446, 7.892], [3.908, 9.831, 1.905], [5.456, 2.428, 2.722], [0.192, 2.936, 2.475], [4.196, 1.869, 8.204], [2.779, 1.073, 10.914], [0.517, 2.336, 10.435], [5.442, 0.306, 0.408], [3.267, 4.683, 6.975], [5.267, 4.855, 4.368], [0.743, 0.155, 1.49], [5.019, 5.227, 9.764], [0.41, 9.504, 10.045], [5.914, 8.783, 9.401], [5.863, 5.288, 7.206], [9.701, 7.443, 6.97], [6.674, 8.076, 6.848], [4.793, 7.418, 1.105], [4.785, 10.06, 7.116], [1.24, 8.3, 7.591], [3.407, 9.368, 10.166], [1.854, 6.383, 10.533], [7.728, 6.097, 4.608], [2.956, 1.472, 2.699], [5.55, 4.883, 1.45], [2.758, 6.137, 2.551], [7.22, 9.273, 0.67], [9.823, 8.906, 1.254], [10.033, 7.317, 9.772], [0.615, 5.382, 8.055], [7.731, 7.323, 2.33], [9.898, 4.44, 9.96], [1.555, 9.608, 4.476], [8.25, 4.661, 1.787], [4.642, 10.853, 4.464], [7.862, 3.29, 4.298], [10.297, 10.077, 6.674], [6.86, 10.91, 2.635], [4.588, 7.608, 4.052], [9.35, 1.577, 5.769], [7.468, 9.186, 4.606], [9.486, 10.644, 3.478], [6.18, 2.867, 6.781], [1.55, 8.562, 1.592], [9.993, 7.853, 3.974], [1.912, 6.666, 5.514], [2.375, 4.158, 4.172], [8.55, 4.311, 6.97], [7.444, 3.082, 10.037], [10.515, 4.886, 4.054], [1.759, 0.171, 7.934], [0.845, 1.63, 5.182], [9.489, 1.5, 8.377], [7.587, 6.411, 9.574], [10.798, 6.125, 1.669], [8.546, 9.534, 9.007]], "Sn": [[2.348, 1.776, 9.11], [1.127, 4.853, 2.697], [2.184, 6.378, 7.474], [9.181, 6.062, 3.03], [0.366, 7.604, 0.305], [6.941, 4.522, 5.671], [1.549, 1.998, 1.275], [10.376, 8.866, 8.383], [10.956, 1.004, 6.974], [6.842, 9.749, 7.955]], "Zn": [[3.463, 5.929, 4.538], [8.1, 2.317, 7.163], [10.294, 10.602, 0.209], [7.289, 0.403, 0.582], [8.179, 8.093, 10.47], [6.928, 3.542, 2.62], [4.108, 3.229, 3.795], [3.258, 8.063, 2.504], [2.267, 10.187, 0.503], [8.634, 10.778, 5.261], [8.272, 7.665, 5.632]]}}, "structure_relaxed_by_dft": {"cubic_cell_side_angstrom": 10.954, "positions_angstrom": {"Hf": [[5.075, 9.203, 0.262], [9.301, 2.486, 10.04], [4.686, 3.866, 8.179], [8.105, 9.312, 2.584], [4.935, 0.553, 2.406]], "In": [[1.927, 3.347, 6.017], [2.479, 0.478, 4.483], [5.407, 9.011, 5.241], [0.998, 4.472, 9.962], [9.38, 5.652, 8.264], [0.194, 9.581, 2.871], [7.037, 4.87, 10.876], [5.094, 1.086, 6.371], [2.998, 9.405, 8.17], [9.872, 2.743, 4.119], [5.739, 6.853, 8.452], [3.692, 5.536, 0.529], [0.392, 8.092, 5.53], [5.887, 6.377, 2.856]], "O": [[7.149, 0.282, 6.72], [2.911, 3.698, 9.41], [2.096, 4.004, 1.044], [8.98, 1.019, 0.423], [3.541, 2.095, 5.43], [0.976, 2.61, 7.704], [3.781, 7.433, 7.844], [3.886, 9.793, 1.921], [5.43, 2.422, 2.727], [0.183, 2.928, 2.463], [4.205, 1.844, 8.197], [2.772, 1.065, 10.881], [0.501, 2.323, 10.407], [5.396, 0.312, 0.4], [3.282, 4.682, 6.944], [5.251, 4.846, 4.359], [0.73, 0.149, 1.492], [5.008, 5.218, 9.727], [0.415, 9.495, 10.01], [5.881, 8.765, 9.376], [5.875, 5.27, 7.182], [9.671, 7.416, 6.941], [6.67, 8.068, 6.836], [4.794, 7.378, 1.11], [4.764, 10.035, 7.103], [1.237, 8.266, 7.585], [3.378, 9.298, 10.148], [1.869, 6.376, 10.454], [7.71, 6.072, 4.574], [2.938, 1.471, 2.703], [5.555, 4.847, 1.437], [2.76, 6.108, 2.536], [7.191, 9.254, 0.665], [9.781, 8.87, 1.23], [10.02, 7.283, 9.723], [0.611, 5.326, 8.0], [7.706, 7.282, 2.281], [9.846, 4.436, 9.937], [1.555, 9.57, 4.474], [8.265, 4.616, 1.739], [4.632, 10.83, 4.467], [7.836, 3.273, 4.259], [10.266, 10.035, 6.639], [6.835, 10.87, 2.627], [4.57, 7.581, 4.047], [9.299, 1.575, 5.761], [7.432, 9.141, 4.575], [9.455, 10.633, 3.449], [6.151, 2.86, 6.762], [1.543, 8.523, 1.599], [9.959, 7.839, 3.93], [1.891, 6.635, 5.508], [2.358, 4.152, 4.169], [8.549, 4.282, 6.927], [7.395, 3.068, 9.928], [10.485, 4.88, 4.048], [1.749, 0.165, 7.897], [0.819, 1.638, 5.16], [9.457, 1.457, 8.375], [7.574, 6.401, 9.534], [10.776, 6.101, 1.644], [8.521, 9.506, 8.99]], "Sn": [[2.35, 1.763, 9.075], [1.132, 4.84, 2.689], [2.179, 6.36, 7.475], [9.155, 6.029, 2.997], [0.378, 7.58, 0.291], [6.934, 4.497, 5.64], [1.539, 1.987, 1.274], [10.342, 8.843, 8.357], [10.909, 0.995, 6.947], [6.82, 9.736, 7.948]], "Zn": [[3.461, 5.908, 4.562], [8.061, 2.302, 7.176], [10.241, 10.585, 0.204], [7.25, 0.413, 0.583], [8.172, 8.059, 10.459], [6.906, 3.524, 2.573], [4.089, 3.229, 3.799], [3.237, 8.033, 2.527], [2.248, 10.149, 0.506], [8.571, 10.761, 5.214], [8.247, 7.639, 5.605]]}}, "run_times": ["r²SCAN response to a field in our DFT code, 4 runs (100 to 102 atoms): 33 to 39 s each on one H100."]}